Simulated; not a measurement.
{"formula": "Ag2SbBr5", "space_group": "Cm", "property": "Mössbauer parameters", "of": {"nucleus": "121Sb"}, "method": {"name": "r²SCAN+rVV10", "program": "dft", "known_error": "In our tests its isomer shifts missed 16 measured ones by 0.5 mm/s on average, and its quadrupole couplings missed 83 measured ones of various elements, three of them Sb's, by 10% in the median."}, "notes": ["The parameters are for atoms at rest. Velocities are for the γ ray of 37.13 keV. The coupling is eQVzz, for the ground level's tabulated quadrupole moment Q of −543 mb (Stone, IAEA, INDC(NDS)-0833, 2021).", "The isomer shift is against InSb, from the density at the nucleus by a straight line that is fitted to the measured shifts of 16 sites. In our tests that line put InSb itself at +0.47 mm/s, and not at zero. How well it ranks similar crystals hasn't been tested.", "Spin–orbit coupling is left out, which can move the gradients at and beside Sb. In our tests it moved some heavy elements' by next to nothing, and Bi's in Bi₂Se₃ by over half.", "The remaining notes are on the crystal's structure and ground state.", "r²SCAN+rVV10 puts Cu's and Ag's filled d levels too high, so such a compound's gap is typically 1 to 2 eV too narrow, and can close."], "values": {"sites": {"Sb": {"isomer_shift_mm_per_s": -5.83, "quadrupole_coupling_mm_per_s": 8.44, "Vzz_1e21_V_per_m2": -19.2, "asymmetry": 0.1, "Vzz_axis": "at 50° to its shortest bond (to Br)"}}}, "structure": {"cell": {"a": 12.582, "b": 7.381, "c": 6.17, "beta": 119.03}, "sites": [["Ag", "4b", 0, 0.2217, 0], ["Sb", "2a", 0.3501, 0, 0.3212], ["Br", "2a", 0.1591, 0, 0.8747], ["Br", "2a", 0.5639, 0, 0.8347], ["Br", "2a", 0.918, 0, 0.1966], ["Br", "4b", 0.2654, 0.2506, 0.4783]], "relaxed_in": "r²SCAN+rVV10", "starting_structure": "a calculated one from the Alexandria database"}, "ground_state": {"method": "r²SCAN+rVV10", "program": "dft", "energy_above_hull_meV_per_atom": 89, "magnetic_order": "none"}, "notes_on_the_results": {"notes": ["By Löwdin's projections, Sb's valence shell holds 1.87 s and 2.28 p electrons, of which the p orbital along the axis of Vzz holds 0.89 electrons, and the two across it 0.69 each on average. These counts move charge from anions to cations, so they compare only between sites with like neighbours, and to about 0.03 electron. In our tests an imbalance of under 0.2 electron followed the gradient poorly. In a few test crystals an s electron was worth about −19 mm/s of shift, and a p electron +1.", "The remaining notes are on the crystal's structure and ground state.", "The crystal's relaxation began in space group P1 with 8 atoms in the primitive cell, and ended within 0.03 Å of the higher symmetry of space group Cm."]}, "run_times": {"this_property": ["r²SCAN+rVV10 single point with electric field gradients (8 atoms, 150 k-points): 39 s on 4 vCPUs (Intel Xeon).", "r²SCAN+rVV10 single point (8 atoms, 150 k-points): 68 s on 4 vCPUs (Intel Xeon).", "Together these used 7.1 vCPU-minutes."]}}